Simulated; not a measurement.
{"formula": "Tm2O3", "space_group": "C2/m", "property": "refractive index and optical absorption", "method": {"name": "r²SCAN by independent particles, moved to HSE06's gap, without excitons, local fields, phonons or spin–orbit coupling", "program": "our DFT code"}, "notes": ["The 4f electrons of Tm are held in the core, so every transition from or to them is missing, and the real crystal can absorb light below these onsets.", "The remaining notes are on the crystal's structure and ground state.", "Tm is calculated as trivalent, with its 4f electrons held in the core, so their moment and levels are left out. Its PAW file is pslibrary's, regenerated with an added f projector that was set by agreement with VASP.", "Tm's empty 4f level may really lie below the conduction band, and narrow the gap.", "The gap in r²SCAN is usually too narrow, unless a real 4f level lies inside it."], "caution": "The crystal's structure or ground state is in some doubt; see the notes after the results.", "values": {"refractive_index_at_long_wavelengths": 1.94, "electronic_permittivity": 3.76, "refractive_index_at_589_nm": 1.97, "refractive_index_at_589_nm_by_polarisation": {"at 9° from a": 1.94, "nearly perpendicular to the ab plane": 1.98, "along b": 1.98}, "birefringence_at_long_wavelengths": 0.038, "birefringence_at_589_nm": 0.04, "abbe_number": 50, "onset_of_direct_absorption_at_1_per_μm_eV": 6.0, "onset_above_band_gap_eV": 0.23, "onset_of_direct_absorption_at_10_per_μm_eV": 6.61, "direct_absorption_at_589_nm_per_μm": 0, "efficiency_of_an_ideal_solar_cell_0.5_μm_thick_by_direct_absorption_percent": 0.0}, "measured": ["Measured: refractive index 2.015 (B, at 589 nm).", "Measured: refractive index 2.015 (B-type, at 589 nm, only one index listed)."], "structure": {"cell": {"a": 13.711, "b": 3.404, "c": 8.428, "beta": 100.17}, "sites": [["Tm", "4i", 0.1352, 0, 0.4866], ["Tm", "4i", 0.191, 0, 0.1372], ["Tm", "4i", 0.4673, 0, 0.1861], ["O", "2a", 0, 0, 0], ["O", "4i", 0.0297, 0, 0.6568], ["O", "4i", 0.2928, 0, 0.3772], ["O", "4i", 0.3255, 0, 0.0311], ["O", "4i", 0.3726, 0, 0.7184]], "relaxed_in": "r²SCAN", "starting_structure": "a calculated one from the Open Quantum Materials Database"}, "ground_state": {"method": "r²SCAN", "program": "our DFT code", "energy_above_hull_meV_per_atom": 38, "magnetic_order_without_4f_moments": "none"}, "notes_on_the_results": {"notes": ["Every transition is moved up by 0.98 eV, which makes the least direct gap 5.95 eV, as in HSE06. The band gap in HSE06 is 5.77 eV, and without phonons nothing is absorbed between the two.", "The transition across r²SCAN's least direct gap, at Γ, is allowed: its Kane energy 2|p|²/m is 1.11 eV, as a mean over polarisations. Another strong transition lies only 0.07 eV higher, and isn't counted.", "Some polarisation reaches 1 per μm at 5.97 eV, and at 6.27 eV all of them do, a spread of 0.30 eV. The first polarisation lies nearly perpendicular to the bc plane and the last along b, 90° apart.", "Up to 13 eV, the mean ε₂, smoothed by 0.1 eV, has a peak of 6.0 at 9.9 eV.", "The onsets share the error of HSE06's gap. In our tests on crystals other than halides to which it gave 4 to 6 eV, HSE06 missed 14 measured band gaps by 0.4 eV on average, nearly always too narrow, and 28 edges of absorption by as much, either way.", "The remaining notes are on the crystal's structure and ground state.", "The crystal lies 38 meV per atom above another structure of this formula, a measured one (COD 1520870) in space group Ia-3."], "on_the_method": {"known_error": "We have no test with 4f electrons held in the core, and in our tests on 54 other crystals with direct gaps over 1.2 eV, it missed the refractive index measured below the gap by 3% on average."}}, "run_times": {"this_property": ["Our DFT code, HSE06 single point with band energies (15 atoms, 36 k-points, bands at 4 k-points): 98 s on 16 vCPUs (AMD EPYC).", "Our DFT code, r²SCAN single point with independent-particle optics, 2 runs (15 atoms, 108 k-points): 24 s (1 k-point for the optics, 58 empty bands) and 5.2 min (74 empty bands, k·p interpolation between the k-points) on 4 vCPUs (AMD EPYC).", "Together these used 49 vCPU-minutes."]}}